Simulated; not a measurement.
{"formula": "YCoNiSi2", "space_group": "I-4m2", "property": "plasma frequency and Fermi velocity", "method": {"name": "r²SCAN", "program": "The DFT code and BoltzTraP2 26.3.1", "known_error": "In our tests on 28 metals, its plasma frequencies missed the measured ones by 13% in the median and were mostly too high, most of all in the magnets Fe and FeSn, at 1.7 and 2.6 times the measured."}, "notes": ["BoltzTraP2 interpolated the bands from 264 irreducible k-points. The sums over the Fermi surface are at 300 K, without spin–orbit coupling. The plasma frequency is Drude's, unscreened. All electrons are taken to have one mean free path λ, which isn't calculated. Correlations that make electrons heavier are left out.", "These are the figures of the magnetic order that is given, and can change much with that order.", "The remaining notes are on the crystal's structure and ground state.", "r²SCAN can give a metal moments that are too large, or that the real one lacks, and can choose the wrong order."], "values": {"plasma_frequency_eV": 5.04, "rms_fermi_velocity_1e5_m_per_s": 6.15, "resistivity_times_mean_free_path_1e-16_ohm_m2": 12.3, "lowest_plasma_frequency_eV": 4.46, "highest_plasma_frequency_eV": 6.02, "resistivity_times_mean_free_path_along_best_axis_1e-16_ohm_m2": 8.7, "resistivity_times_mean_free_path_along_worst_axis_1e-16_ohm_m2": 15.5, "spin_polarisation_of_current_percent": 29}, "structure": {"cell": {"a": 3.932, "c": 9.558}, "sites": [["Y", "2a", 0, 0, 0], ["Co", "2c", 0, 0.5, 0.25], ["Ni", "2d", 0, 0.5, 0.75], ["Si", "4e", 0, 0, 0.3715]], "relaxed_in": "r²SCAN", "starting_structure": "a calculated one from the Alexandria database"}, "ground_state": {"method": "r²SCAN", "program": "dft", "energy_above_hull_meV_per_atom": 0, "magnetic_order": "ferromagnetic"}, "notes_on_the_results": {"notes": ["The plasma frequency is 4.46 eV in the ab plane and 6.02 along c, with a root mean square of 5.04.", "The resistivity times λ is 15.5 × 10⁻¹⁶ Ω m² in the ab plane and 8.70 along c, with a harmonic mean of 12.3.", "The mean plasma frequency is 4.05 eV for the majority spin and 3.00 eV for the minority spin, which add in squares. In these sums the two spins have 0.21 and 0.17 states per eV and atom, with root-mean-square velocities of 6.60 and 5.52 × 10⁵ m/s. With one relaxation time, the current's spin polarisation is 29%, in favour of the majority spin."]}, "run_times": {"this_property": ["r²SCAN single point with band energies (5 atoms, 1,568 k-points, bands at 100 k-points, spin-polarised): 31 s on 4 vCPUs (AMD EPYC).", "r²SCAN single point with band energies, 2 runs (5 atoms, 1,568 k-points, spin-polarised): 15 s (bands at 264 k-points) and 18 s (bands at 320 k-points) on 16 vCPUs (AMD EPYC).", "BoltzTraP2, band interpolation and Boltzmann transport, 2 runs (5 atoms, 7 bands): 13 s (100 irreducible k-points) and 14 s (264 irreducible k-points) on 4 vCPUs (AMD EPYC).", "Together these used 13 vCPU-minutes."]}}